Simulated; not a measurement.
{"formula": "MgVO2", "space_group": "Fd-3m", "property": "lattice thermal conductivity", "of": {"temperature_K": 600}, "method": {"name": "the phonons' Boltzmann equation with three-phonon, four-phonon and isotope scattering but none by spins, and wave-like tunnelling between branches, on forces from r²SCAN+U", "program": "The DFT code, phono3py 4.13 and FourPhonon 1.3, with our own scripts for the force constants", "known_error": "In our test of r²SCAN near 300 K on 44 crystals that are bonded in three dimensions, it lay typically 13% above single crystals' measured values and 50% above polycrystals', and one in ten was off by a factor of 2. None of those was a metal or a magnet, or held hydrogen."}, "notes": ["The conductivity is a mean over directions, for the perfect lattice as it is at 0 K, whether or not that survives to this temperature.", "The force constants were fitted to the forces in 20 randomly displaced supercells, with Born charges found by perturbation theory with PBEsol+U, on the crystal as relaxed in that, with a U of 2.4 eV on V.", "The strongest bonds set the cubic forces' share, which says little of a loosely held atom.", "The carriers' medians are weighted by the heat that each mode carries, and that of the free path needn't be the product of the other two. These medians follow whichever modes still carry the heat, so more scattering can raise them.", "Branches are counted from the lowest at each wavevector.", "The phonons' mesh has 343 wavevectors, and a listed mode's share of the heat is that of all its equivalent wavevectors together. The modes nearest Γ also stand for the longer waves that the mesh misses, so their shares, and those of the lowest frequencies, depend on the mesh.", "Tunnelling between branches is in the conductivity, and is left out of the shares of the heat and of the medians.", "This cell is nearly made up of copies of a smaller one, whose branches it folds together, so tunnelling's share isn't settled. In our test, on structures that a learned potential relaxed and with its forces, practically pure MgO, Si and AlN in cells of 16 to 64 atoms got 11 to 25% less conductivity than in their own cells, and up to 22% of it counted as tunnelling, against under 1%.", "The crystal is taken as perfectly ordered, and any mixing of its elements on one kind of site, as in a solid solution, would usually lower the conductivity, and greatly if their masses differ widely.", "The heat capacity and the diffusivity too are the vibrations' alone.", "Wavevectors q are in the reciprocal axes of the conventional cell.", "The remaining notes are on the crystal's structure and ground state.", "In our tests on oxides, the gap in r²SCAN with a U missed measured ones by 0.5 eV on average, and was about as often too wide as too narrow.", "r²SCAN+U can choose the wrong magnetic order, or give one to a crystal that really has none."], "caution": "The crystal's structure or ground state is in some doubt; see the notes after the results.", "structure": {"origin_choice": 2, "cell": {"a": 8.526}, "sites": [["Mg", "16c", 0, 0, 0], ["V", "16d", 0.5, 0.5, 0.5], ["O", "32e", 0.2459, 0.2459, 0.2459]], "relaxed_in": "r²SCAN+U (U = 1 eV on V)", "starting_structure": "a calculated one from the Open Quantum Materials Database"}, "values": {"conductivity_W_per_m_K": 14, "isotopically_pure_conductivity_W_per_m_K": 14, "conductivity_in_100_nm_grains_W_per_m_K": 8.4, "frequency_below_which_heat_is_carried_in_100_nm_grains_cm-1": {"50%": 148, "90%": 350}, "percent_of_heat_by_the_lowest_three_branches_in_100_nm_grains": 67, "lattice_thermal_diffusivity_mm2_per_s": 3.6, "isochoric_heat_capacity_MJ_per_m3_K": 3.98, "heat_carriers": {"median_free_path_nm": 47, "median_speed_km_per_s": 4.6, "median_lifetime_ps": 12, "percent_of_heat_capacity_that_carries_half_the_heat": 0.44}, "frequency_below_which_heat_is_carried_cm-1": {"50%": 96, "90%": 294}, "percent_of_heat_by_frequency_cm-1": {"0 to 100": 51, "100 to 150": 18, "150 to 200": 13, "200 to 250": 7, "250 to 300": 2, "300 to 350": 4, "350 to 400": 3, "over 400": 3}, "percent_of_heat_by_branch": {"1": 40, "2": 20, "3": 20, "4": 2, "5": 2, "6": 1, "7 to 48": 14}, "modes_that_carry_the_most_heat": [{"branch": 3, "at": "q = (1/7, 1/7, 1/7)", "equivalent_wavevectors": 8, "frequency_cm-1": 79, "speed_km_per_s": 8.1, "lifetime_ps": 21, "percent_of_heat": 11.6}, {"branch": 1, "at": "q = (2/7, 2/7, 0)", "equivalent_wavevectors": 12, "frequency_cm-1": 77, "speed_km_per_s": 4.9, "lifetime_ps": 46, "percent_of_heat": 10.5}, {"branch": 2, "at": "q = (2/7, 0, 0)", "equivalent_wavevectors": 6, "frequency_cm-1": 53, "speed_km_per_s": 4.7, "lifetime_ps": 80, "percent_of_heat": 10.2}, {"branch": 1, "at": "q = (2/7, 0, 0)", "equivalent_wavevectors": 6, "frequency_cm-1": 53, "speed_km_per_s": 4.7, "lifetime_ps": 80, "percent_of_heat": 10.2}, {"branch": 1, "at": "q = (4/7, 2/7, 0)", "equivalent_wavevectors": 24, "frequency_cm-1": 119, "speed_km_per_s": 4.5, "lifetime_ps": 18, "percent_of_heat": 5.7}, {"branch": 1, "at": "q = (3/7, 1/7, 1/7)", "equivalent_wavevectors": 24, "frequency_cm-1": 90, "speed_km_per_s": 4.7, "lifetime_ps": 5.6, "percent_of_heat": 2.1}, {"branch": 2, "at": "q = (3/7, 1/7, 1/7)", "equivalent_wavevectors": 24, "frequency_cm-1": 94, "speed_km_per_s": 5.1, "lifetime_ps": 4.2, "percent_of_heat": 1.9}, {"branch": 3, "at": "q = (2/7, 2/7, 0)", "equivalent_wavevectors": 12, "frequency_cm-1": 129, "speed_km_per_s": 7.5, "lifetime_ps": 3.2, "percent_of_heat": 1.8}], "heat_capacity_weighted_anharmonic_linewidth_percent_of_frequency": 1.6, "cubic_forces_at_classical_thermal_displacements_percent_of_harmonic": 21, "four_phonon_percent_of_heat_carrying_phonons_scattering": 10, "tunnelling_percent_of_conductivity": null}, "ground_state": {"method": "r²SCAN+U", "program": "dft", "energy_above_hull_meV_per_atom": 3, "magnetic_order": "antiferromagnetic"}, "notes_on_the_results": {"notes": ["The forces are those of the antiferromagnetic state that was calculated, at 0 K. Its spins then have less symmetry than the crystal, so the fit averages the force constants over their domains, and misses the harmonic forces by 6.4%. Heat that the spins carry is left out, and so is their scattering of phonons. That scattering would lower the lattice's part, above all where the spins are disordered. In our test at 300 K, MnF₂, MnO and MnTe, and NiO and Fe₂O₃ with a U, came out at 0.7 to 1.4 times their measured conductivities, but Cr₂O₃ at 3.4 times.", "The conductivity would be 13% higher without four-phonon scattering, and unchanged in the relaxation-time approximation.", "Our own correction for the longest sound waves, which phono3py's mesh samples poorly, gives 16% of the conductivity.", "The grains' walls are taken to scatter every phonon. The conductivity in grains includes 0.83 W/(m K) of tunnelling, which was calculated again with the walls' scattering added to the modes' widths.", "Tunnelling isn't calculated again for the mean values without four-phonon scattering and with one isotope of each element, but is held at 0.83 W/(m K).", "By the fitted force constants, the lowest optical mode at Γ is 219 cm⁻¹, with 79% of its kinetic energy on V and 13% on O; and the lowest mode of the waves that double the cell, at L, is 158 cm⁻¹, moving the atoms mostly across the wavevector, with 70% of its kinetic energy on V and 22% on O. A mode can be low because its atoms are heavy, so these shares needn't show which atom is held most loosely.", "A separate calculation of its harmonic spectrum, by frozen waves, found no imaginary mode at its own wavevectors.", "The remaining notes are on the crystal's structure and ground state.", "The lowest calculated mixture of competing phases rests on the fitted energy of V, with which that metal's compounds are usually off by 0.1 eV for each of its atoms, and seldom by over 0.3. Alloys and other metal-rich compounds of V are left out in r²SCAN+U, and one of them might lower the mixture.", "In its magnetic order, a distortion shifts atoms by up to 0.03 Å, which is averaged out in the structure that is given."]}, "run_times": {"this_property": ["Drawing of randomly displaced supercells: 2 s on 4 vCPUs (Intel Xeon).", "r²SCAN+U single point, 24 runs (spin-polarised): from 13 s (128 atoms, 2 k-points) to 91 s (160 atoms, 6 k-points) on 16 vCPUs (AMD EPYC), summing to 17 min.", "PBEsol+U single point, 2 runs (32 atoms, spin-polarised): 18 s (36 k-points) and 34 s (108 k-points) on 4 vCPUs (AMD EPYC).", "PBEsol+U relaxation (32 atoms, 36 k-points, spin-polarised, 7 steps): 12 s on 16 vCPUs (AMD EPYC).", "PBEsol+U single point with band energies, 2 runs (32 atoms, 108 k-points, spin-polarised): 22 s (bands at 22 k-points) and 35 s (bands at 64 k-points) on 16 vCPUs (AMD EPYC).", "PBEsol+U DFPT permittivity and Born charges with their ground state (32 atoms, 64 k-points, further k-points of its own for the field's response, spin-polarised): 53 s on 16 vCPUs (AMD EPYC).", "phono3py and FourPhonon, phonon Boltzmann transport with three-phonon scattering and randomly sampled four-phonon processes, after a fit of force constants to given forces (16 atoms, 343 three-phonon q-points): 69 s on 16 vCPUs (AMD EPYC).", "Together these used 5.3 vCPU-hours."]}}